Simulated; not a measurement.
{"property": "formation energy and charge levels of a defect in a 2D semiconductor or insulator", "host": "monolayer SnS₂ (1T)", "formula": "SnS2", "defect": "an adatom of Au", "symbol": "Au_ad", "series": ["Adatoms on monolayer SnS₂, with what is put in changing", "Monolayers with Au as an adatom, with the host changing"], "method": "Plane-wave PAW DFT in our DFT code, on a free-standing monolayer that repeats only in its plane, with no symmetry and no vibrations. r²SCAN+rVV10 made 89 rough relaxations in a cell of 36 sites at one k-point, from different sites, remade bonds, random moves and net spins, and from the lowest neutral shapes among 120 relaxations in the learned potential PET-MAD and in another. r²SCAN+rVV10 relaxed the lowest few at each charge in the main cell of 108 sites at Γ, and HSE06, which has no dispersion here, relaxed the lowest few of those, and each charge's shape at the next. r²SCAN+rVV10 also tried HSE06's lowest. rev-vdW-DF2 relaxed only r²SCAN+rVV10's lowest, or failing that HSE06's. Each of these three functionals has its own lattice, which is held. Forces were brought under 0.025 eV/Å. The charges from −2 to +2 were tried. The screened hybrid is a single point on HSE06's structure. It is r²SCAN with a share of exact exchange that follows the sheet's calculated screening, from 13% at short range to 100% at long range. Spin–orbit coupling is only in the values that name it, which are single points with any moment along the normal. Each listed charge's lowest state in the main cell was tested by our DFT code's search for lower electronic states. A charged cell is corrected to a lone defect by our own form of the dielectric-slab correction (after Komsa and others, Phys. Rev. X 4, 031044), with r²SCAN+rVV10's static polarisabilities and the far atoms' potentials.", "lab_check_and_known_error": "This kind missed its lab check for levels, sites and ionisation energies, and passed it for the type of doping. The levels were measured by tunnelling in Mo and W dichalcogenides on substrates, while these sheets are free, and are themselves uncertain by 0.1 to 0.35 eV. With spin–orbit shifts added, HSE06's one-electron levels missed 21 measured depths by 0.30 eV on average (14% of the gap, against a mark of 10%), mostly by being shallower, and ordered 87% of clearly different pairs rightly. Its charge transition levels missed 12 by 0.29 eV (15%), the screened hybrid's by 0.27 (14%), and both ordered only 55% rightly. HSE06 had the measured type of doping in 24 of 26 cases, and the site, shape or spin in 10 of 14, some of them measured on thicker crystals, and two hosts' ionisation energies missed by 3% on average. Before doubtful measurements were set aside those were 25 of 29, 10 of 15 and, for three hosts, 6%. No formation energy was checked against a measurement. In r²SCAN+rVV10, and mostly in Mo and W dichalcogenides, a cell about twice as large moved formation energies and levels by 0.02 eV on average (under 1% of the mean energy or gap), though a shallow carrier's can move by 0.2. In that functional VASP repeated 49 formation energies to 0.02 eV on average (0.7% of their mean size), and 99 levels to under 0.01 eV (0.3% of the gap). In 59 cases from across this kind, a search with three times the starts found an HSE06 state that was over 0.1 eV lower (4% of a typical gap) at 10 of 195 charges, by up to 0.85 eV, though at none in a Mo or W dichalcogenide.", "definitions": "A defect counts as named while its guests stay near their sites and no other atom leaves its own by most of a bond. Other defects of the same atoms, such as swaps, weren't searched in full. Charge transition levels are thermodynamic, between the lowest shapes and spins found at each charge, and include the weakly screened energy of charging a sheet in vacuum. Of the band gaps, only the screened hybrid's and G₀W₀'s have that energy too, so a level just beyond another method's edge (a negative depth) can be inside a free sheet's gap. The screened hybrid's depths can be a few tenths of an eV too large, as its gap is mostly wider than G₀W₀'s and lacks spin–orbit coupling. A substrate or a dielectric would narrow the gap, and make donors and acceptors shallower. A carrier spreads over the cell if its mean weight on the outer half of the atoms is over 60% of that on all. A charge that is only such a carrier isn't counted, and a method that doesn't hold a charge has no value for its levels. A defect that is positive at mid-gap acts as a donor, and one that is negative as an acceptor, while a neutral one may still be a deep trap. There two charges are given where a level lies within 0.1 eV, and a neutral defect's spread carrier counts as given up. The screening length is 2π times the in-plane polarisability. One-electron levels are Kohn–Sham eigenvalues above that method's valence band, aligned by the far atoms with no charge correction. They're among the ten bands on either side of the last filled one, less those that spread over the cell. Without spin or spin–orbit coupling each holds two electrons. HSE06's solid reservoirs have r²SCAN+rVV10's cells, which are scaled to its own minimum unless they hold layers, chains or molecules. In a limit that is rich in one of the host's elements, the monolayer sets the other's, and no further compound is considered. A method in which the monolayer is unstable against its elements has no such limits. Heights count from the bent sheet, and nearest atoms are in Å from the defect's middle, with z along the normal. Moments are Hirshfeld's. A small v is a vacancy.", "notes": ["At the charge +2, r²SCAN+rVV10 didn't hold a further hole at the defect, though a run held it with the same atoms as another defect.", "At the charge -2, r²SCAN+rVV10 didn't hold a further electron at the defect.", "In HSE06 the charge -1 is stable over less than 0.15 eV, which is within the method's error."], "host_values": {"lattice_constants_Å": {"HSE06": [3.66], "r²SCAN+rVV10": [3.655], "rev-vdW-DF2": [3.683]}, "bonds_in_HSE06_Å": {"Sn–S": [2.56]}, "band_gap_eV": {"HSE06": 2.52, "screened hybrid": 3.58, "r²SCAN+rVV10": 1.95, "rev-vdW-DF2": 1.48, "r²SCAN+rVV10 with spin–orbit coupling": 1.96, "G₀W₀ from r²SCAN, on HSE06's structure": 3.38}, "valence_band_from_the_vacuum_eV": {"HSE06": -7.44, "screened hybrid": -8.03, "r²SCAN+rVV10": -7.11, "rev-vdW-DF2": -6.95, "r²SCAN+rVV10 with spin–orbit coupling": -7.11}, "static_screening_length_in_r²SCAN+rVV10_Å": 46.2, "carriers_trapped_by_the_perfect_sheet": {"about": "In the same cells and methods, the sheet with no defect was searched for a pair of holes or of electrons that traps itself, from joined atoms and broken bonds, and in HSE06 for a single carrier, from a few distortions. A positive depth means that they are lower trapped than in the band, and a negative one that the state is metastable. No barrier to trapping was calculated, and none of this was checked against a measurement.", "states": [{"carriers": "two holes", "structure_in_HSE06": "Of the host's atoms, these have drawn together: S–S from 3.66 to 2.11 Å. Of the host's atoms, these have drawn apart: S–Sn from 2.56 to 3.73 Å and S–Sn from 2.56 to 3.74 Å. The sheet bends by 0.2 Å across the cell.", "transition": "(+2/0)", "above_the_valence_band_eV": {"HSE06": 0.08, "screened hybrid": 0.51, "r²SCAN+rVV10": -0.37}}]}, "formation_energy_eV_per_formula_unit": {"HSE06": -1.36, "r²SCAN+rVV10": -1.38, "rev-vdW-DF2": -1.11}}, "formation_energy_when_neutral_eV": {"from fcc Au": {"HSE06": 1.65, "r²SCAN+rVV10": 1.83, "rev-vdW-DF2": 1.35}}, "energy_released_as_the_free_neutral_atom_joins_the_sheet_eV": {"HSE06": 1.26, "r²SCAN+rVV10": 1.99, "rev-vdW-DF2": 2.02}, "charge_with_the_Fermi_level_at_mid_gap": {"HSE06": "+1", "screened hybrid": "+1", "r²SCAN+rVV10": "+1", "rev-vdW-DF2": "+1"}, "charges_stable_within_the_gap": {"HSE06": [1, 0, -1], "screened hybrid": [1, 0, -1]}, "charge_transition_levels": [{"transition": "(+1/0)", "from_the_vacuum_eV": {"HSE06": -5.61, "screened hybrid": -5.66, "r²SCAN+rVV10": -5.71, "rev-vdW-DF2": -5.94, "r²SCAN+rVV10 with spin–orbit coupling": -5.71}, "above_the_valence_band_eV": {"HSE06": 1.83, "screened hybrid": 2.37, "r²SCAN+rVV10": 1.4, "rev-vdW-DF2": 1.0, "r²SCAN+rVV10 with spin–orbit coupling": 1.4}, "below_the_conduction_band_eV": {"HSE06": 0.69, "screened hybrid": 1.22, "r²SCAN+rVV10": 0.55, "rev-vdW-DF2": 0.48, "r²SCAN+rVV10 with spin–orbit coupling": 0.55}}, {"transition": "(0/-1)", "caution": "Some of these results are doubtful; see the notes after them.", "from_the_vacuum_eV": {"HSE06": -4.96, "screened hybrid": -4.95, "r²SCAN+rVV10": -5.06, "rev-vdW-DF2": -5.35, "r²SCAN+rVV10 with spin–orbit coupling": -5.05}, "above_the_valence_band_eV": {"HSE06": 2.48, "screened hybrid": 3.07, "r²SCAN+rVV10": 2.05, "rev-vdW-DF2": 1.6, "r²SCAN+rVV10 with spin–orbit coupling": 2.06}, "below_the_conduction_band_eV": {"HSE06": 0.05, "screened hybrid": 0.51, "r²SCAN+rVV10": -0.1, "rev-vdW-DF2": -0.11, "r²SCAN+rVV10 with spin–orbit coupling": -0.1}, "notes_on_the_results": {"caution": ["The defect overlaps its images, so this value depends on the cell's size. In r²SCAN+rVV10 it moves by +0.14 eV from Γ to the zone's boundary."]}}], "agreement_of_the_methods": "HSE06, r²SCAN+rVV10 and rev-vdW-DF2 agree on the sign of the formation energy from the elements, and span 0.48 eV, or 26% of the largest. HSE06, screened hybrid, r²SCAN+rVV10 and rev-vdW-DF2 agree on its charge at mid-gap. From the vacuum, the 4 functionals' (+1/0) levels span 0.33 eV, or 13% of HSE06's gap. From the vacuum, the 4 functionals' (0/-1) levels span 0.40 eV, or 16% of HSE06's gap.", "states": [{"charge": 1, "method": "HSE06", "net_spin_μB": 0, "structure": "One Au lies 0.54 Å beyond the sheet's outer plane of atoms, bridging two atoms, with 2 S at 2.30 Å and 1 Sn at 2.72 Å. Of the host's atoms, these have drawn apart: S–Sn from 2.56 to 3.53 Å (×2). The sheet bends by 0.2 Å across the cell.", "Bader_charges_e": ["Au +0.11"], "one_electron_levels_in_the_gap_eV": {"HSE06": ["2.38: empty, 61% on S, 34% on Sn, 5% on Au"], "r²SCAN+rVV10 with spin–orbit coupling": ["1.80 (×2): empty"]}, "charge_correction_eV": 0.64, "nearest_atoms": ["Au 0.00 0.00 2.07", "S -0.76 2.16 1.87", "S 1.49 -1.74 1.86", "Sn -0.87 -0.51 -0.45", "S -2.50 -1.45 1.26", "S 2.99 1.72 1.66", "S 1.14 0.66 -1.19", "Sn 1.13 2.85 0.30", "Sn 3.04 -0.44 0.29"], "next_states_found": [{"higher_by_eV": {"HSE06": 0.19}, "net_spin_μB": 0, "structure": "One Au lies 0.25 Å beyond the sheet's outer plane of atoms, in line with a site of Sn along the normal, with 3 S at 2.39 Å and 1 Sn at 2.62 Å. Of the host's atoms, these have drawn apart: S–Sn from 2.56 to 3.49 Å and S–Sn from 2.56 to 3.50 Å (×2)."}]}, {"charge": 0, "method": "HSE06", "net_spin_μB": 1, "structure": "One Au lies 0.57 Å beyond the sheet's outer plane of atoms, bridging two atoms, with 2 S at 2.30 Å and 1 Sn at 2.69 Å. Of the host's atoms, these have drawn apart: S–Sn from 2.56 to 3.49 Å (×2). The sheet bends by 0.1 Å across the cell.", "largest_moments_μB": ["Sn 0.21", "Au 0.13", "S 0.12", "S 0.10", "S 0.07", "S 0.07"], "Bader_charges_e": ["Au +0.09"], "one_electron_levels_in_the_gap_eV": {"HSE06": ["1.81: up, filled, 57% on S, 31% on Sn, 12% on Au", "0.15: down, filled, 82% on S, 11% on Au, 7% on Sn", "2.37: down, empty, 61% on S, 33% on Sn, 6% on Au"], "r²SCAN+rVV10 with spin–orbit coupling": ["0.09: filled", "0.13: filled", "1.61: filled", "1.81: empty"]}, "nearest_atoms": ["Au 0.00 0.00 2.10", "S -0.77 2.15 1.86", "S 1.48 -1.75 1.86", "Sn -0.88 -0.51 -0.40", "S -2.71 -1.56 1.39", "S 2.96 1.71 1.62", "Sn 1.10 2.79 0.21", "Sn 2.96 -0.44 0.21", "S 1.20 0.69 -1.30"], "next_states_found": [{"higher_by_eV": {"HSE06": 0.05}, "net_spin_μB": 1, "structure": "One Au lies 0.33 Å beyond the sheet's outer plane of atoms, in line with a site of Sn along the normal, with 3 S at 2.41 Å and 1 Sn at 2.62 Å. Of the host's atoms, these have drawn apart: S–Sn from 2.56 to 3.47 Å (×2) and S–Sn from 2.56 to 3.48 Å."}]}, {"charge": -1, "method": "HSE06", "net_spin_μB": 0, "structure": "One Au lies 0.58 Å beyond the sheet's outer plane of atoms, bridging two atoms, with 2 S at 2.31 Å and 1 Sn at 2.74 Å. Of the host's atoms, these have drawn apart: S–Sn from 2.56 to 3.50 Å (×2).", "Bader_charges_e": ["Au +0.07"], "one_electron_levels_in_the_gap_eV": {"HSE06": ["0.08: filled, 88% on S, 7% on Sn, 5% on Au", "0.14: filled, 84% on S, 9% on Au, 7% on Sn", "0.27: filled, 82% on S, 11% on Au, 7% on Sn", "1.82: filled, 59% on S, 31% on Sn, 11% on Au"], "r²SCAN+rVV10 with spin–orbit coupling": ["0.11 (×2): filled", "0.22 (×2): filled", "1.65 (×2): filled"]}, "charge_correction_eV": 0.56, "nearest_atoms": ["Au 0.00 0.00 2.07", "S -0.77 2.16 1.80", "S 1.48 -1.75 1.80", "Sn -0.86 -0.50 -0.48", "S -2.79 -1.61 1.42", "S 2.96 1.71 1.58", "Sn 2.94 -0.43 0.15", "Sn 1.10 2.76 0.15", "S 1.33 0.77 -1.41"], "next_states_found": [{"higher_by_eV": {"HSE06": 0.05}, "net_spin_μB": 0, "structure": "One Au lies 0.34 Å beyond the sheet's outer plane of atoms, in line with a site of Sn along the normal, with 3 S at 2.41 Å and 1 Sn at 2.67 Å. Of the host's atoms, these have drawn apart: S–Sn from 2.56 to 3.49 Å (×2) and S–Sn from 2.56 to 3.50 Å."}]}], "lowest_neutral_shapes_of_the_search": [{"method": "r²SCAN+rVV10, roughly, in the small cell", "above_the_lowest_eV": 0.0, "net_spin_μB": 1, "structure": "One Au lies 0.54 Å beyond the sheet's outer plane of atoms, bridging two atoms, with 2 S at 2.29 Å and 1 Sn at 2.68 Å. Of the host's atoms, these have drawn apart: S–Sn from 2.57 to 3.50 Å (×2)."}, {"method": "r²SCAN+rVV10, roughly, in the small cell", "above_the_lowest_eV": 0.05, "net_spin_μB": 1, "structure": "One Au lies 0.31 Å beyond the sheet's outer plane of atoms, in line with a site of Sn along the normal, with 3 S at 2.40 Å and 1 Sn at 2.62 Å. Of the host's atoms, these have drawn apart: S–Sn from 2.57 to 3.49 Å (×2) and S–Sn from 2.57 to 3.51 Å."}, {"method": "r²SCAN+rVV10, roughly, in the small cell", "above_the_lowest_eV": 0.46, "net_spin_μB": 1, "structure": "One Au lies 1.45 Å beyond the sheet's outer plane of atoms, in line with a site of S on the sheet's far side along the normal, with 3 S at 2.51 and 2.54 (×2) Å."}], "run_times": ["r²SCAN+rVV10 single point in our DFT code (36 atoms): 12 s on 4 vCPUs (AMD EPYC).", "r²SCAN+rVV10 rough relaxations of the search, up to eight in turn, in our DFT code, 18 runs (37 atoms): 31 to 3,236 s each on 4 vCPUs (AMD EPYC, Intel Xeon).", "relaxations with a learned potential, and not DFT (37 atoms): 3 s on one shared H100.", "relaxations with the learned potential PET-MAD, and not DFT (37 atoms): 93 s on 16 vCPUs (AMD EPYC).", "r²SCAN+rVV10 single point in our DFT code, 5 runs (108 to 109 atoms): 27 to 94 s each on 16 vCPUs (AMD EPYC).", "r²SCAN+rVV10 relaxation in our DFT code, 11 runs (109 atoms): 90 to 546 s each on 16 vCPUs (AMD EPYC, Intel Xeon).", "HSE06 single point in our DFT code (108 atoms): 14 s on one H100.", "HSE06 relaxation in our DFT code, 10 runs (109 atoms): 149 to 605 s each on 16 vCPUs (AMD EPYC).", "HSE06 search for a lower electronic state in our DFT code, 3 runs (109 atoms): 28 to 30 s each on one H200.", "r²SCAN+rVV10 search for a lower electronic state in our DFT code, 5 runs (109 atoms): 137 to 328 s each on 16 vCPUs (AMD EPYC, Intel Xeon).", "screened hybrid single point in our DFT code (108 atoms): 26 s on one H200.", "screened hybrid single point with a search for a lower electronic state in our DFT code, 2 runs (109 atoms): 32 to 39 s each on one H200.", "rev-vdW-DF2 single point in our DFT code (108 atoms): 23 s on 16 vCPUs (AMD EPYC).", "rev-vdW-DF2 relaxation with a search for a lower electronic state in our DFT code, 3 runs (109 atoms): 75 to 222 s each on 16 vCPUs (AMD EPYC).", "r²SCAN+rVV10 spin–orbit single point in our DFT code (108 atoms): 13 s on one H200.", "r²SCAN+rVV10 spin–orbit single point with a search for a lower electronic state in our DFT code, 3 runs (109 atoms): 14 to 25 s each on one H200.", "HSE06 search for a lower electronic state in our DFT code, 2 runs (109 atoms): 905 to 1,240 s each on 16 vCPUs (AMD EPYC, Intel Xeon).", "screened hybrid single point with a search for a lower electronic state in our DFT code (109 atoms): 89 s on one H100."]}